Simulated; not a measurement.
{"formula": "CaIrO3", "space_group": "Cmcm", "property": "dilute substitutional solute", "of": {"solute": "Au"}, "method": {"name": "r²SCAN supercell, relaxed in a fixed cell and corrected for its strain", "program": "dft", "known_error": "In pure non-magnetic metals, plain r²SCAN missed 22 measured heats of solution by 0.13 eV on average and up to 0.5, 32 changes of volume by 0.6 Å³ and up to 3.8, with transition metals' the worst, and 18 bindings with a vacancy by 0.07 eV and up to 0.2, and all three heats at saturation were 0.3 to 0.7 eV too high; no compound was checked; no magnet was checked in this functional."}, "notes": ["One atom of Au took the place of one of Ir or Ca or O in an antiferromagnetic supercell of 100 atoms that repeats every 9.3 Å, and the atoms were relaxed in the fixed cell. Each of seven unlike sites was calculated.", "An element's sites are numbered in the order in which the structure lists them.", "The values leave out spin–orbit coupling.", "The remaining notes are on the crystal's structure and ground state.", "Without a U, r²SCAN can turn an insulating oxide or halide with moments into a metal.", "The magnetic orders were compared without spin–orbit coupling, which is strong on Ir, and can change which is lowest.", "r²SCAN can give a metal moments that are too large, or that the real one lacks, and can choose the wrong order."], "caution": "The crystal's structure or ground state is in some doubt; see the notes after the results.", "structure": {"cell": {"a": 3.17, "b": 9.778, "c": 7.288}, "sites": [["Ca", "4c", 0, 0.2483, 0.25], ["Ir", "4a", 0, 0, 0], ["O", "4c", 0, 0.9217, 0.25], ["O", "8f", 0, 0.3745, 0.5506]], "relaxed_in": "r²SCAN", "starting_structure": "a measured one from the Crystallography Open Database"}, "values": {"replaces": "Ir", "heat_of_solution_from_its_element_eV": 2.83, "chemical_potential_of_the_replaced_atom_for_that_heat_from_its_element_eV": -0.12, "heat_of_solution_at_saturation_eV": 2.83, "change_of_volume_Å3_per_solute_atom": 3.8, "solute_moment_μB": 0.4}, "ground_state": {"method": "r²SCAN", "program": "dft", "energy_above_hull_meV_per_atom": 0, "magnetic_order": "antiferromagnetic", "kind_of_order_is_decided_in_this_method": false}, "notes_on_the_results": {"notes": ["Its heat of solution on Ir is 2.83 eV, counted from fcc Au (space group Fm-3m). That is for the growth of the host that favours the solute most, with a chemical potential, counted from the element at 0 K, of −0.12 eV for Ir, in equilibrium with solid IrO₂ from the Materials Project and solid Ca₅Ir₃O₁₂ from OQMD. The heat would be 3.01 eV on Ca, 3.03 eV on Ca, 4.24 eV on O2, 4.24 eV on O2, 5.77 eV on O1 and 5.85 eV on O1, in the growth that favours each. So those differences needn't be site preferences. The Au prefers the site of Ir to that of Ca by 0.19 eV where the host is grown poorest in Ir or Ca or O. None of the compounds of Au that were calculated would form first in that growth, so the heat at saturation is the same. The higher the heat at saturation, the less dissolves.", "With the Au on Ir, relaxing moves the nearest atoms: 6 O by 0.12 Å outwards on average. The Au stays on the site, and as nearest neighbours has 6 O at 2.04 to 2.19 Å. By the cell's stress and the host's bulk modulus, each atom of Au would swell the crystal by 3.8 Å³, or 34% of a mean atom's volume. The Au has a moment of 0.39 μB. A real solute's may fluctuate or be screened, which this calculation can't show, and its size and heat depend on it. The cell has a net moment of 0.32 μB, along the solute's.", "On Ca the Au would change the volume by +2.1 Å³, has next to no moment, and has 8 O at 2.34 to 2.59 Å. On Ca it would change the volume by +2.2 Å³, has next to no moment, and has 8 O at 2.35 to 2.58 Å. On O2 it would change the volume by +12.7 Å³, ends 0.64 Å off the site, has next to no moment, and has 5 O at 2.44 to 2.84 Å, 2 Ir at 2.50 Å and 3 Ca at 2.62 to 2.68 Å. On O2 it would change the volume by +12.7 Å³, ends 0.64 Å off the site, has next to no moment, and has 5 O at 2.43 to 2.83 Å, 2 Ir at 2.50 Å and 3 Ca at 2.61 to 2.68 Å.", "No site between the atoms was calculated. Each cell was relaxed again after the Au had been pushed 0.3 Å off its place, so that no symmetry could hold it. That lowered the cell's energy by 0.21 eV for the lone Au on O1 and 0.30 eV for the lone Au on O1, and the results above are for those forms. A lower form may still have been missed. Zero-point motion and the entropy of vibrations are left out.", "The remaining notes are on the crystal's structure and ground state.", "Learned potentials relaxed some other structures of this formula and put them higher, and DFT didn't calculate them, so one may still be lower.", "The magnetic order is undecided, since the lowest states are too close to rank with confidence.", "Spin–orbit coupling takes the ground state's density of states at the Fermi level from 0.24 to 0.34 per eV per atom."]}, "run_times": {"this_property": ["Choice of a supercell: 2 s on 16 vCPUs (AMD EPYC).", "r²SCAN single point (20 atoms, 720 k-points, spin-polarised): 2.5 min on 16 vCPUs (AMD EPYC).", "r²SCAN single point, 9 runs (spin-polarised): from 2.4 min (20 atoms, 720 k-points) to 11 min (100 atoms, 144 k-points) on 16 vCPUs (AMD EPYC), summing to 61 min.", "r²SCAN single point, 2 runs (100 atoms, 144 k-points, spin-polarised): 8.5 to 8.9 min each on 32 vCPUs (AMD EPYC).", "r²SCAN relaxation in a fixed cell, 23 runs (100 atoms, 18 k-points, spin-polarised): from 92 s (5 steps) to 5.7 min (7 steps) on 16 vCPUs (AMD EPYC), summing to 67 min.", "Together these used 44 vCPU-hours.", "Its runs, timed or not, include those on the perfect crystal, but not any shared ones behind its elements' energies and its competing phases."]}}